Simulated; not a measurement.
{"material": "amorphous SiO₂/largely crystalline HfO₂ with an oxide layer of Y, at 3.6×10¹⁴ cations/cm²", "family": "thinner and thicker dipole layers between amorphous silica and largely crystalline hafnia", "design": {"dopant": "Y", "codopant": null, "share": 50, "cations": 4}, "added_cations_1e14_per_cm2": {"Y": 3.63}, "method": "Learned potentials made this structure. NEP89 quenched the two films, and PET-MAD relaxed them, and then, with every mass set to 25 u, melted the middle of the stack at 5000 K, held it at 3200 K for 4.5 ps, cooled it to 1400 K in 9 ps and then to 100 K, and relaxed it. r²SCAN at 500 eV (PAW, Γ point, dipole correction) then relaxed it for up to 12 steps, towards 0.12 eV/Å. Atoms tagged 0 stayed where the potentials put them, and those tagged 2 moved as one body. The undoped stacks' and crystalline oxides' values were calculated beforehand in the DFT code, with the same PAW files. A threshold shift is the vacuum step of a blank, which is the same stack with a layer of HfO₂, less this stack's. The blank's layer has as many cations as this one. What HSE06 adds to the blank is taken from a blank with eight. No cell was tested for whether bonds still join the silica to the hafnia.", "check_against_measurements": "At this dose the method failed its check. With La, Al and Y, mean shifts from the blank were 0.165 V off, where predicting no shift gives 0.166, though the three came out in the measured order. From the stack with no layer, which wasn't the check's zero, they were 0.05 V off. The measured values were interpolated or scaled from other doses, and the other elements and quantities are unchecked at this one. Measured with Y alone, in other stacks: −0.14 V for 0.1 nm of its oxide, and −0.22 V for 0.7 nm (Zheng et al., IEEE Transactions on Electron Devices, 2022).", "limits": "There is no silicon channel, gate metal or fixed charge, and the layer was put at the interface by hand. The potentials have no explicit long-range electrostatics. PET-MAD's energies favour large dipoles more than r²SCAN's do, so it probably exaggerates differences between layers. The slab's free faces can set its gap. The melt's height is fixed by an assumed volume for each oxide, which the added thickness mostly repeats.", "note": "This is one small glass. Its step scatters from glass to glass by 0.6 to 1.2 V, depending on the layer, so only the mean of many is a prediction. A state's shares are as the DFT code divides it among the atoms, and another division would give other shares.", "zero_of_the_shifts": "The blank only adds HfO₂ to HfO₂, which should shift nothing, yet its vacuum step lies 0.21 ± 0.05 V from that of the stack with no layer, for an unknown cause. So the zero of these shifts is unsure by about that much, and those from the blank were mostly more negative than the measured ones. This layer's mean shift is negative from the blank and positive from the stack with no layer, so the calculation doesn't show which way it moves a threshold.", "threshold_shift_of_all_cells_V": {"mean": -0.165, "standard_error": 0.071, "cells": 128, "mean_from_the_stack_with_no_layer": 0.048}, "r2SCAN": {"vacuum_step_hafnia_less_silica_eV": 0.046, "slab_gap_eV": 3.805, "highest_filled_state_shares": {"O": 0.96, "Si": 0.0, "Hf": 0.04, "Y": 0.0}, "lowest_empty_state_shares": {"O": 0.54, "Si": 0.04, "Hf": 0.39, "Y": 0.03}, "threshold_shift_V": -1.297, "largest_force_left_eV_per_angstrom": 0.111, "dopants": {"Y": {"effective_coordination_number": 4.6, "oxygen_bond_angstrom": 2.223, "share_of_its_oxygens_on_Si": 0.36, "share_of_its_oxygens_on_Hf": 0.71}}, "Si_O_Si_bridges": 41, "oxygens_on_one_Si": 14, "O_O_bonds": 0}, "structure_from_the_learned_potentials": {"cell_angstrom": [10.5, 10.5, 28.0], "elements": "O O Si O O O O O O Si Si Si Si O O Si O Si O O O Si Si O O Si O O Si O O O O Si O Si Si O O Si O O O O O O O O Si O O O Si O O O O Si Si Si Si O Si Si O O O O O Si O O Hf O O Hf O Hf Hf O O O Hf Hf O O Hf O Hf O Hf O O O Hf O Hf O O O O O Hf O O O O O O O O O O O O O O O O Hf O O Hf Hf O O O Hf O O Hf Hf O O O Hf O O Hf Hf O Hf Hf Hf O O Y Y O O Y O Y O", "tags": "1100100101001000111011101110101010011110011010010110010101100001001110102121212121212111222222121111122122221112111121111112112222112222122121221111111111", "positions_angstrom": [[2.202, 2.575, 14.817], [4.404, 8.512, 9.96], [0.344, 5.976, 6.226], [9.718, 9.804, 5.415], [7.107, 3.056, 10.01], [4.152, 6.838, 7.913], [7.251, 0.693, 5.299], [9.884, 8.851, 14.546], [0.529, 8.757, 7.533], [8.419, 2.718, 10.93], [0.458, 9.596, 8.905], [3.5, 6.407, 6.486], [6.356, 6.956, 13.097], [6.832, 5.11, 6.776], [0.654, 3.058, 7.958], [5.507, 4.121, 6.644], [7.127, 10.26, 9.781], [8.131, 9.125, 10.391], [8.142, 5.506, 9.235], [6.113, 8.684, 7.918], [1.993, 2.181, 9.962], [5.669, 3.741, 9.702], [7.19, 6.202, 10.332], [4.323, 5.068, 6.029], [3.529, 6.613, 11.637], [1.354, 9.141, 11.716], [2.418, 4.113, 11.673], [5.189, 3.599, 8.152], [0.584, 2.09, 9.215], [5.562, 2.706, 5.772], [8.872, 3.994, 11.852], [8.28, 10.356, 7.502], [8.104, 1.501, 11.899], [6.818, 10.139, 8.185], [4.544, 0.043, 5.382], [3.427, 2.088, 13.763], [2.988, 2.754, 11.053], [2.942, 9.04, 12.219], [9.551, 9.215, 9.643], [5.759, 1.071, 5.936], [3.595, 9.379, 7.533], [5.441, 8.18, 12.452], [5.814, 5.33, 10.207], [9.48, 6.137, 7.156], [3.031, 1.669, 12.26], [8.721, 3.647, 7.506], [3.735, 7.748, 5.524], [1.514, 9.264, 10.098], [0.486, 8.895, 5.899], [9.75, 2.348, 10.064], [7.333, 7.762, 9.997], [1.92, 6.02, 6.704], [4.563, 8.34, 8.337], [7.69, 3.663, 14.19], [1.916, 9.595, 5.454], [4.498, 3.024, 10.54], [0.292, 7.362, 5.33], [4.077, 8.094, 11.491], [9.039, 4.17, 13.473], [8.717, 0.44, 6.031], [3.476, 9.358, 5.905], [0.119, 4.393, 5.747], [10.071, 3.192, 6.741], [1.138, 3.876, 14.893], [9.642, 1.796, 6.029], [0.574, 0.648, 8.529], [0.763, 10.311, 12.666], [0.545, 7.792, 12.173], [7.47, 6.362, 11.982], [8.234, 5.179, 7.643], [8.457, 9.103, 11.99], [5.866, 0.78, 7.532], [6.725, 5.863, 21.175], [0.697, 4.266, 16.384], [4.976, 6.976, 20.884], [0.256, 6.92, 17.448], [6.723, 4.49, 22.647], [8.462, 1.34, 18.488], [1.477, 3.199, 22.275], [2.031, 5.12, 14.3], [3.226, 4.49, 22.645], [6.62, 8.767, 16.792], [8.476, 8.449, 22.27], [5.167, 9.692, 18.515], [1.478, 9.704, 20.688], [7.521, 10.314, 14.579], [6.048, 4.248, 15.217], [8.969, 0.358, 16.858], [3.224, 5.863, 21.172], [3.225, 9.74, 22.646], [10.226, 0.616, 21.171], [10.226, 4.492, 22.647], [3.226, 2.049, 22.701], [6.726, 7.299, 22.699], [1.081, 3.985, 18.41], [1.477, 4.454, 20.691], [1.414, 10.334, 18.467], [2.064, 2.359, 18.188], [4.405, 3.403, 13.666], [9.742, 3.079, 18.393], [6.788, 0.258, 19.048], [8.474, 4.454, 20.692], [8.476, 3.199, 22.274], [7.31, 7.562, 14.24], [10.226, 2.051, 22.699], [3.225, 7.299, 22.697], [4.976, 1.728, 20.884], [10.226, 7.302, 22.698], [5.13, 2.957, 16.209], [1.825, 10.478, 16.514], [10.108, 5.599, 18.901], [8.474, 9.704, 20.687], [5.05, 5.863, 16.209], [0.721, 8.513, 18.348], [9.49, 5.691, 13.786], [3.376, 0.144, 18.965], [8.475, 6.978, 20.883], [2.179, 5.796, 17.972], [6.897, 6.017, 19.007], [8.443, 9.222, 16.009], [7.179, 2.851, 18.459], [8.824, 7.37, 16.94], [9.319, 7.525, 13.151], [6.725, 0.613, 21.174], [4.946, 0.129, 16.831], [7.457, 5.006, 16.622], [10.225, 9.742, 22.64], [1.477, 8.449, 22.271], [4.975, 9.701, 20.69], [1.477, 1.731, 20.884], [8.217, 4.445, 18.503], [3.398, 6.906, 16.69], [4.977, 4.452, 20.689], [6.726, 2.049, 22.7], [6.726, 9.74, 22.646], [4.976, 8.447, 22.273], [10.263, 0.647, 19.137], [8.475, 1.73, 20.883], [3.225, 0.613, 21.175], [3.453, 5.152, 12.944], [1.475, 6.979, 20.882], [6.619, 6.773, 17.238], [10.225, 5.864, 21.175], [4.977, 3.198, 22.273], [1.502, 7.426, 15.944], [10.359, 3.296, 14.004], [1.874, 9.266, 14.759], [9.15, 0.412, 13.264], [5.43, 5.719, 13.571], [4.617, 7.753, 18.036], [5.442, 9.733, 14.937], [3.809, 8.268, 15.192], [3.5, 1.672, 16.746], [3.87, 0.725, 14.484]]}, "structure_after_r2SCAN": {"cell_angstrom": [10.5, 10.5, 28.0], "elements": "O O Si O O O O O O Si Si Si Si O O Si O Si O O O Si Si O O Si O O Si O O O O Si O Si Si O O Si O O O O O O O O Si O O O Si O O O O Si Si Si Si O Si Si O O O O O Si O O Hf O O Hf O Hf Hf O O O Hf Hf O O Hf O Hf O Hf O O O Hf O Hf O O O O O Hf O O O O O O O O O O O O O O O O Hf O O Hf Hf O O O Hf O O Hf Hf O O O Hf O O Hf Hf O Hf Hf Hf O O Y Y O O Y O Y O", "tags": "1100100101001000111011101110101010011110011010010110010101100001001110102121212121212111222222121111122122221112111121111112112222112222122121221111111111", "positions_angstrom": [[2.215, 2.432, 14.794], [4.41, 8.484, 9.96], [0.344, 5.976, 6.226], [9.718, 9.804, 5.415], [7.143, 2.993, 9.979], [4.152, 6.838, 7.913], [7.251, 0.693, 5.299], [9.884, 8.722, 14.525], [0.529, 8.757, 7.533], [8.449, 2.656, 10.915], [0.458, 9.596, 8.905], [3.5, 6.407, 6.486], [6.384, 6.861, 13.073], [6.832, 5.11, 6.776], [0.654, 3.058, 7.958], [5.507, 4.121, 6.644], [7.127, 10.237, 9.78], [8.13, 9.088, 10.375], [8.155, 5.489, 9.228], [6.113, 8.684, 7.918], [2.045, 2.161, 9.916], [5.7, 3.676, 9.698], [7.186, 6.168, 10.313], [4.323, 5.068, 6.029], [3.539, 6.561, 11.641], [1.374, 9.102, 11.717], [2.501, 4.062, 11.639], [5.189, 3.599, 8.152], [0.617, 2.086, 9.213], [5.562, 2.706, 5.772], [8.877, 3.953, 11.813], [8.28, 10.356, 7.502], [8.176, 1.43, 11.881], [6.818, 10.139, 8.185], [4.544, 0.043, 5.382], [3.444, 1.97, 13.742], [3.041, 2.686, 11.034], [2.966, 8.998, 12.203], [9.538, 9.189, 9.603], [5.759, 1.071, 5.936], [3.595, 9.379, 7.533], [5.467, 8.096, 12.443], [5.829, 5.266, 10.199], [9.48, 6.137, 7.156], [3.032, 1.592, 12.229], [8.721, 3.647, 7.506], [3.735, 7.748, 5.524], [1.506, 9.256, 10.099], [0.486, 8.895, 5.899], [9.785, 2.334, 10.05], [7.314, 7.73, 9.975], [1.92, 6.02, 6.704], [4.563, 8.34, 8.337], [7.741, 3.53, 14.144], [1.916, 9.595, 5.454], [4.562, 2.906, 10.528], [0.292, 7.362, 5.33], [4.094, 8.038, 11.49], [9.073, 4.083, 13.433], [8.717, 0.44, 6.031], [3.476, 9.358, 5.905], [0.119, 4.393, 5.747], [10.071, 3.192, 6.741], [1.161, 3.735, 14.87], [9.642, 1.796, 6.029], [0.574, 0.648, 8.529], [0.752, 10.24, 12.684], [0.592, 7.727, 12.156], [7.499, 6.305, 11.946], [8.234, 5.179, 7.643], [8.477, 9.02, 11.963], [5.866, 0.78, 7.532], [6.73, 5.573, 21.142], [0.666, 4.072, 16.353], [4.982, 6.687, 20.851], [0.235, 6.687, 17.428], [6.729, 4.2, 22.614], [8.46, 1.086, 18.471], [1.483, 2.91, 22.242], [2.082, 4.984, 14.323], [3.232, 4.201, 22.613], [6.585, 8.526, 16.76], [8.482, 8.16, 22.238], [5.162, 9.434, 18.483], [1.484, 9.415, 20.655], [7.491, 10.139, 14.556], [6.057, 4.044, 15.172], [8.93, 0.119, 16.819], [3.23, 5.573, 21.139], [3.231, 9.45, 22.614], [10.232, 0.327, 21.138], [10.231, 4.203, 22.615], [3.232, 1.76, 22.668], [6.732, 7.01, 22.667], [1.072, 3.748, 18.385], [1.483, 4.164, 20.658], [1.422, 10.099, 18.448], [2.07, 2.139, 18.159], [4.405, 3.304, 13.63], [9.746, 2.828, 18.34], [6.791, -0.011, 19.002], [8.48, 4.165, 20.659], [8.482, 2.909, 22.241], [7.344, 7.45, 14.213], [10.232, 1.761, 22.666], [3.231, 7.009, 22.664], [4.982, 1.438, 20.851], [10.232, 7.012, 22.666], [5.168, 2.704, 16.111], [1.835, 10.269, 16.49], [10.109, 5.354, 18.881], [8.48, 9.414, 20.654], [5.029, 5.618, 16.152], [0.724, 8.281, 18.304], [9.507, 5.608, 13.743], [3.382, -0.106, 18.94], [8.481, 6.689, 20.85], [2.171, 5.558, 17.919], [6.892, 5.764, 18.976], [8.396, 8.987, 15.972], [7.182, 2.608, 18.454], [8.812, 7.145, 16.898], [9.35, 7.439, 13.1], [6.731, 0.324, 21.141], [4.905, -0.118, 16.806], [7.441, 4.777, 16.593], [10.231, 9.453, 22.607], [1.483, 8.16, 22.238], [4.981, 9.411, 20.657], [1.483, 1.441, 20.851], [8.223, 4.192, 18.473], [3.374, 6.666, 16.633], [4.982, 4.162, 20.656], [6.732, 1.76, 22.667], [6.732, 9.451, 22.613], [4.982, 8.157, 22.24], [10.262, 0.388, 19.099], [8.481, 1.44, 20.85], [3.231, 0.324, 21.142], [3.485, 5.086, 12.947], [1.481, 6.69, 20.849], [6.597, 6.526, 17.221], [10.231, 5.575, 21.142], [4.982, 2.908, 22.24], [1.467, 7.22, 15.92], [10.405, 3.209, 13.922], [1.837, 9.051, 14.758], [9.134, 0.323, 13.313], [5.48, 5.606, 13.518], [4.584, 7.506, 17.978], [5.409, 9.543, 14.907], [3.781, 8.04, 15.127], [3.51, 1.459, 16.724], [3.904, 0.603, 14.44]]}, "run_times": ["melt and quench of 2 cells with the learned potential PET-MAD, 64 runs (154 atoms): 2,004 to 4,438 s each on 4 vCPUs (AMD EPYC, Intel Xeon).", "r²SCAN relaxation, 128 runs (154 atoms): 98 to 738 s each on 16 vCPUs (AMD EPYC, Intel Xeon).", "HSE06 single point, 4 runs (154 atoms): 364 to 607 s each on 16 vCPUs (AMD EPYC)."]}